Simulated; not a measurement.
{"formula": "BaO", "space_group": "Fm-3m", "property": "barrier to an ion's migration", "of": {"ion": "Ba", "charge": 2, "mechanism": "vacancy", "path": "the easiest"}, "method": {"name": "HSE06 in a supercell, on paths from nudged elastic bands in the learned potential PET-MAD", "program": "The DFT code, with UPET 0.3.1 and ASE 3.30 for the paths", "known_error": "In our tests on 21 barriers of charged defects in insulators, nearly all of them vacancies, HSE06 missed the measured one by 0.16 eV on average and was too low in 17, where r²SCAN missed by 0.13 eV."}, "notes": ["The barrier is the least energy, above the lowest form of one isolated vacancy, at which the hops that were found join into an endless path. The energy to make the vacancy, its binding to other defects, and zero-point motion are left out.", "The supercell has 54 atoms and repeats every 11.8 Å, with the crystal's lattice held. The vacancy is made by removing Ba²⁺, against a uniform background charge, so no polaron goes with it. The lattice is r²SCAN's, and HSE06's own could give another barrier. The potential has no notion of charge, so its own energies may be those of another charge.", "The potential's own values and the size corrections come from structures that the learned potential PET-MAD relaxed and DFT didn't. The potential was trained on r²SCAN, and has no notion of charge.", "Each energy has its own size correction, for the strain between the defect and its periodic copies, which the potential finds in a cell of 324 atoms. By a sum over point charges, the charge's interaction with its copies makes the barrier too high by about 0.8 eV divided by the static permittivity, which wasn't calculated.", "HSE06 samples the supercell's whole zone with one special k-point.", "Fixed settings of the search for hops, unless a run says otherwise: BFGS relaxes the defect's forms to 0.015 eV/Å or for 150 steps, whichever comes first. A band starts with 5 to 9 images between its ends, and has springs of 1 eV/Å² and the improved tangent. FIRE moves it to 0.3 eV/Å or for 25 steps, and then, with its top image climbing and looser limits for the others, to 0.04 eV/Å or for 80 steps. A band that passes a resting place is split there. A top image that hasn't settled is then moved on its own, by BFGS. A hop is given up if its ends relax to other places, if over 0.12 eV/Å is left on its top image, or if an atom jumps over 2.2 Å between images. In a larger cell BFGS relaxes each form and saddle to 0.01 eV/Å or for 110 steps, with a saddle kept from moving along its band. Any band still running 120 minutes into the search is stopped, and so is any relaxation at 180 minutes.", "Fixed settings of DFT's correction of a hop: it takes up to 10 quasi-Newton steps, which start from the potential's force constants and move no atom over 0.2 Å. They end once the next is predicted to change the energy by under 0.02 eV, or 0.06 after the last that is allowed, and that change is added. A saddle whose first forces reach 0.15 eV/Å (rms) is also tested by a step off it, if any step is left. HSE06 takes its own such steps after the semilocal functional's, from that one's geometry and force constants wherever it has settled the cell.", "The remaining notes are on the crystal's structure and ground state.", "The gap in r²SCAN is typically 20 to 30% too narrow, by our tests."], "caution": "Some of these results are doubtful; see the notes after them.", "values": {"barrier_eV": 1.27, "path_crosses_the_crystal": "in all three directions", "hops_calculated_in_DFT": [{"between": "two Ba sites", "length_Å": 3.92, "direction": "along ⟨110⟩", "saddle_above_the_lowest_form_eV": 1.27}], "neighbours_of_the_moving_ion": {"at_the_limiting_saddle": "4 O at 2.43 to 2.83 Å and 2 Ba at 3.32 Å", "nearest_other_atom_there": "Ba at 3.92 Å", "nearest_O_there_had_they_not_moved": "2.03 to 2.98 Å", "nearest_O_when_it_is_on_its_lattice_site": "6 at 2.77 Å"}, "size_correction_in_the_barrier_eV": 0.17, "by_the_learned_potential_alone": {"barrier_eV": 1.24, "energies_along_the_limiting_hop_without_size_correction_eV": [0.0, 0.11, 0.38, 0.87, 1.07, 0.88, 0.37, 0.13, 0.0], "limiting_hop_bows_by_Å": 0.5}}, "structure": {"cell": {"a": 5.544}, "sites": [["Ba", "4a", 0, 0, 0], ["O", "4b", 0.5, 0.5, 0.5]], "relaxed_in": "r²SCAN", "starting_structure": "a measured one from the Crystallography Open Database"}, "ground_state": {"method": "r²SCAN", "program": "dft", "energy_above_hull_meV_per_atom": 0, "magnetic_order": "none"}, "notes_on_the_results": {"notes": ["For the vacancy, DFT's energy is that of a structure which the potential relaxed and DFT didn't, since DFT's forces on it were already small.", "For comparison, r²SCAN by the DFT code puts the limiting saddle 1.35 eV above the same form of the vacancy, with the same correction for the cell's size, where HSE06 has 1.27. The semilocal functional's forces were already small for the vacancy, which it left as the potential had relaxed it.", "On the vacancy as the potential had relaxed it, HSE06 found forces of 0.05 eV/Å (rms), so small that the gain from relaxing was only estimated. On the saddle as r²SCAN had relaxed it, HSE06 found forces of 0.04 eV/Å (rms), so small that the gain from relaxing was only estimated.", "In the supercell the potential has 1.07 eV for the saddle that limits its own easiest path, and on the same structures, with no atom moved, a second potential, PET-OMat, has 1.39 eV.", "The search follows a limited number of forms and hops, and can miss a lower path. Of 2 candidate hops, 1 was followed to a saddle."]}, "run_times": {"this_property": ["HSE06 single point, 3 runs: from 3 s (2 atoms, 5×5×5 k-mesh) to 35 s (53 atoms, 1 k-point, charged cell) on 16 vCPUs (AMD EPYC), summing to 69 s.", "r²SCAN single point, 4 runs: from 3 s (2 atoms, 5×5×5 k-mesh) to 34 s (53 atoms, 1 k-point, charged cell) on 4 vCPUs, summing to 83 s.", "The learned potential PET-MAD, relaxations and nudged elastic bands for a vacancy's hops (53 atoms, at least 1 path, minima and saddles relaxed again with 323 atoms): 97 s on 16 vCPUs (AMD EPYC).", "The learned potential PET-MAD, finite-difference Hessian to precondition DFT's steps, 2 runs (53 atoms): 35 to 38 s each on 4 vCPUs (AMD EPYC).", "Together these used 55 vCPU-minutes."]}}